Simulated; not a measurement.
{"formula": "Ag2MgSiSe3S", "space_group": "Cm", "property": "point defect", "of": {"defect": "Al on Si's site"}, "method": {"name": "HSE06 supercell at one k-point, with the atoms held where r²SCAN left them after a search in PBEsol, and corrected for its size", "program": "VASP 6.6.1, with our DFT code for the band gap and the permittivities, and pydefect 0.10.1 for the correction", "known_error": "Only two deep acceptors' levels were checked, which were 0.06 and 0.13 eV deeper than measured."}, "notes": ["Charges from +1 to −1 were calculated, in a supercell of 48 atoms whose images lie 10.8 Å apart. There, at one mean-value k-point, away from Γ, VASP relaxed eleven defect structures with PBEsol, and then, with r²SCAN, the best at each charge that the defect held. A relaxation stops, often at its first step in the second functional, once it is predicted to gain under 4 meV more in the first or 8 meV in the second, and that gain is counted. One that runs out of steps may have up to 50 meV left. The size correction (after Kumagai and Oba) uses a static permittivity of 8.3 to 8.6 by axis.", "Only the nearest neighbours are listed, so longer bonds may be left out.", "The remaining notes are on the crystal's structure and ground state.", "r²SCAN puts Cu's and Ag's filled d levels too high, so such a compound's gap is typically 0.6 to 1.1 eV too narrow, and can close."], "caution": "Some of these results are doubtful; see the notes after them.", "structure": {"cell": {"a": 7.998, "b": 8.095, "c": 7.183, "beta": 123.52}, "sites": [["Ag", "4b", 0, 0.2327, 0], ["Mg", "2a", 0.4898, 0, 0.482], ["Si", "2a", 1.0006, 0, 0.4858], ["Se", "2a", 0.6573, 0, 0.2548], ["Se", "4b", 0.1082, 0.2273, 0.7121], ["S", "2a", 0.1167, 0, 0.2787]], "relaxed_in": "r²SCAN", "starting_structure": "a calculated one from the Open Quantum Materials Database"}, "values": {"host_band_gap_eV": 1.9, "stable_charges": [0, -1], "transition_levels": [{"charges": "0/-1", "above_valence_band_eV": null, "below_conduction_band_eV": null}]}, "ground_state": {"method": "r²SCAN", "program": "our DFT code", "energy_above_hull_meV_per_atom": 54, "magnetic_order": "none"}, "notes_on_the_results": {"notes": ["VASP then ran HSE06 on two of the defect's structures and on the perfect cell, with the atoms held. Those are the states that were stable in r²SCAN or might become so, and the hybrid hasn't tested any other charge. The valence-band top is the perfect cell's highest level, moved by r²SCAN's step from its k-point to the true top, and the gap of 1.9 eV is HSE06's by our DFT code.", "A carrier is widely spread in the hybrid. In so small a cell its exchange with itself and the size correction then make its level too deep, so that isn't settled. In our tests such acceptors came out 0.15 to 0.35 eV deeper than measured.", "As the Fermi level rises through the gap, the defect's charge goes from 0 to −1. (0/−1) isn't settled, and came out 0.28 eV above the valence-band top and 1.63 eV below the conduction-band bottom. No positive state was found to be stable in the gap.", "Counting from the valence-band top, the study from r²SCAN's energies, in the same gap, has (0/−1) shallow, about 0.16 eV from the valence-band top by a hydrogen-like model.", "At a charge of −1, it has 1 S at 2.25 Å and 3 Se at 2.38 Å, where Si had 1 S at 2.15 Å and 3 Se at 2.29 Å. At a charge of 0, with one unpaired electron and 46% of the atoms' spin on six Se, it has 1 S at 2.25 Å and 3 Se at 2.38 Å, where Si had 1 S at 2.15 Å and 3 Se at 2.29 Å.", "At a charge of 0 a carrier has a wide orbital, which in so small a cell gains up to 0.11 eV too much by exchange with itself, so it may be bound that much less."]}, "run_times": {"this_property": ["Our DFT code, r²SCAN single point (8 atoms, 60 k-points): 12 s on 4 vCPUs (AMD EPYC).", "Our DFT code, HSE06 single point with band energies (8 atoms, 75 k-points, bands at 1 k-point): 1.7 min on 16 vCPUs (AMD EPYC).", "Our DFT code, r²SCAN single point with band energies (8 atoms, 100 k-points, bands at 4 k-points): 18 s on 4 vCPUs (AMD EPYC).", "Our DFT code, r²SCAN DFPT Γ-point phonons, permittivity and Born charges with their ground state (8 atoms, 128 k-points, further k-points of its own for the field's response): 88 s on 16 vCPUs (AMD EPYC).", "pydefect, finite-size charge corrections, 12 runs: 2 to 3 s each on 4 vCPUs, summing to 31 s.", "Its runs, timed or not, include those on the perfect crystal, and the semilocal search for the defect's structures."]}}